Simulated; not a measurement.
{"formula": "AgScSnSe3", "space_group": "Pnma", "property": "electric field gradients and quadrupole couplings", "method": {"name": "r²SCAN+rVV10", "program": "dft", "known_error": "In our tests on 74 crystals, 83 quadrupole couplings of various elements lay typically 10% from the measured ones, and within 25% four times in five, though small ones can be far off."}, "notes": ["The gradients are for atoms at rest. Vzz is the tensor's principal value of largest size. A coupling is the size of eQVzz/h, for the isotope's tabulated quadrupole moment Q (Stone, IAEA, INDC(NDS)-0833, 2021). A site's number counts its element's sites in the structure's order.", "Spin–orbit coupling is left out, which can move the gradients at and beside Sn. In our tests it moved some heavy elements' by next to nothing, and Bi's in Bi₂Se₃ by over half.", "The remaining notes are on the crystal's structure and ground state.", "r²SCAN+rVV10 puts Cu's and Ag's filled d levels too high, so such a compound's gap is typically 0.6 to 1.1 eV too narrow, and can close."], "caution": "Some of these results are doubtful; see the notes after them.", "values": {"sites": {"Ag": {"Vzz_1e21_V_per_m2": -12.5, "asymmetry": 0.22}, "Sc": {"Vzz_1e21_V_per_m2": -2.8, "asymmetry": 0.67, "Vzz_axis": "at 44° to its shortest bond (to Se)", "isotope": "45Sc", "quadrupole_coupling_size_MHz": 14.9, "highest_NQR_line_MHz": 3.04}, "Sn": {"Vzz_1e21_V_per_m2": -13.7, "asymmetry": 0.46}, "Se1": {"Vzz_1e21_V_per_m2": 15.1, "asymmetry": 0.81}, "Se2": {"Vzz_1e21_V_per_m2": -18.4, "asymmetry": 0.14}, "Se3": {"Vzz_1e21_V_per_m2": 9.99, "asymmetry": 0.02}}}, "structure": {"cell": {"a": 12.485, "b": 3.839, "c": 12.303}, "sites": [["Ag", "4c", 0.1932, 0.25, 0.0984], ["Sc", "4c", 0.4843, 0.25, 0.8537], ["Sn", "4c", 0.3236, 0.25, 0.4152], ["Se", "4c", 0.0101, 0.25, 0.1937], ["Se", "4c", 0.2679, 0.25, 0.7894], ["Se", "4c", 0.3953, 0.25, 0.0528]], "relaxed_in": "r²SCAN+rVV10", "starting_structure": "a calculated one from the Open Quantum Materials Database"}, "ground_state": {"method": "r²SCAN+rVV10", "program": "dft", "energy_above_hull_meV_per_atom": 87, "magnetic_order": "none"}, "notes_on_the_results": {"notes": ["Where the asymmetry is near 1, Vzz's sign and axis say little."]}, "run_times": {"this_property": ["r²SCAN+rVV10 single point with electric field gradients (24 atoms, 90 k-points): 27 s on 16 vCPUs (Intel Xeon)."]}}